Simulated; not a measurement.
{"formula": "MgPtO3", "space_group": "Cmcm", "property": "electric field gradients and quadrupole couplings", "method": {"name": "r²SCAN", "program": "dft", "known_error": "In our tests on 74 crystals, 83 quadrupole couplings of various elements lay typically 10% from the measured ones, and within 25% four times in five, though small ones can be far off."}, "notes": ["The gradients are for atoms at rest. Vzz is the tensor's principal value of largest size. A coupling is the size of eQVzz/h, for the isotope's tabulated quadrupole moment Q (Stone, IAEA, INDC(NDS)-0833, 2021). A site's number counts its element's sites in the structure's order.", "Spin–orbit coupling is left out, which can move the gradients at and beside Pt. In our tests it moved some heavy elements' by next to nothing, and Bi's in Bi₂Se₃ by over half.", "The remaining notes are on the crystal's structure and ground state.", "In our tests on compounds of Rh, Ir, Pd, Pt or Au with oxygen or a halogen, the gap in r²SCAN was typically 30 to 50% narrower than HSE06's, which may itself be too wide."], "caution": "Some of these results are doubtful; see the notes after them.", "values": {"sites": {"Mg": {"Vzz_1e21_V_per_m2": -1.23, "asymmetry": 0.94, "Vzz_axis": "along a", "isotope": "25Mg", "quadrupole_coupling_size_MHz": 5.9, "highest_NQR_line_MHz": 1.58}, "Pt": {"Vzz_1e21_V_per_m2": null}, "O1": {"Vzz_1e21_V_per_m2": -13.0, "asymmetry": 0.77, "isotope": "17O", "quadrupole_coupling_size_MHz": 8.02, "highest_NQR_line_MHz": 2.2}, "O2": {"Vzz_1e21_V_per_m2": -13.9, "asymmetry": 0.35, "isotope": "17O", "quadrupole_coupling_size_MHz": 8.59, "highest_NQR_line_MHz": 2.52}}}, "structure": {"cell": {"a": 3.026, "b": 9.502, "c": 7.05}, "sites": [["Mg", "4c", 0, 0.2593, 0.25], ["Pt", "4a", 0, 0, 0], ["O", "4c", 0, 0.901, 0.25], ["O", "8f", 0, 0.3626, 0.5524]], "relaxed_in": "r²SCAN", "starting_structure": "a guess, made by putting other elements into another crystal's structure, and relaxing or resizing it with learned potentials"}, "ground_state": {"method": "r²SCAN", "program": "dft", "energy_above_hull_meV_per_atom": 80, "magnetic_order": "none"}, "notes_on_the_results": {"notes": ["In 10²¹ V/m², Vzz comes out as +13.0 (asymmetry 0.90) at Pt. That isn't given as a value, since it's what is left of large parts that cancel, on which our codes have disagreed.", "Where the asymmetry is near 1, Vzz's sign and axis say little.", "The remaining notes are on the crystal's structure and ground state.", "Another structure of this formula, one from OQMD in space group R3c, lies 59 meV per atom below the crystal."]}, "run_times": {"this_property": ["r²SCAN single point with electric field gradients (10 atoms, 384 k-points): 10 s on 4 vCPUs (AMD EPYC)."]}}